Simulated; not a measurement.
{"formula": "La2IrCu", "space_group": "Amm2", "property": "relaxed structure and formation energy", "method": {"name": "r²SCAN", "program": "our DFT code", "known_error": "On alloys and other crystals with few anions or none in our tests, it missed measured formation enthalpies by 0.05 eV per atom and volumes by 1.5% on average. Its competing phases and elements may have used any of our builds. Put on one zero, their energies agreed within 0.13 meV per atom in nine of ten, but about one magnetic run in fifty ended in another state."}, "notes": ["A learned potential took the relaxation's first steps, and DFT finished it. No distortion of lower symmetry was looked for, except any that an order of spins or orbitals brings, so the crystal may be unstable against one.", "The values with spin–orbit coupling rest on a further run, with no atom moved. All the others leave it out. In our tests on six compounds, our DFT code and VASP differed by 0.01 eV per atom on average in the coupling's effect on the formation energy.", "The hull is built from a list of measured and predicted phases of these elements, in the same method. Most of those were relaxed by a learned potential and then loosely by DFT, which in a few left the potential's cell as it was.", "In our tests the cohesive energies of 22 transition metals missed by 0.4 eV per atom on average, and a compound carries its elements' errors in proportion.", "The states at the Fermi level are averaged over about 0.1 eV.", "A label such as La1 counts that element's sites, in the structure's order.", "The formation energy is relative to double hcp La, fcc Ir and fcc Cu."], "values": {"formation_energy_eV_per_atom": -0.502, "energy_above_hull_meV_per_atom": 39, "cohesive_energy_eV_per_atom": 5.22, "band_gap_eV": 0.0, "states_at_fermi_level_per_eV_per_atom": 0.83, "unenhanced_sommerfeld_coefficient_mJ_per_K2_per_mol_of_atoms": 1.95, "density_g_per_cm3": 9.09, "volume_Å3_per_atom": 24.37, "magnetic_order": "none", "formation_energy_with_spin_orbit_eV_per_atom": -0.489, "band_gap_with_spin_orbit_eV": 0.0, "states_at_fermi_level_with_spin_orbit_per_eV_per_atom": 0.81, "dimensions_of_bonding": 3, "is_polar": true, "nearest_neighbours_Å": {"Ir–Cu": 2.75, "La–Cu": 3.01, "La–Ir": 3.06}, "neighbours": {"La1": "3 Ir (1 at 3.06 and 2 at 3.08 Å), 4 Cu at 3.10 Å and 6 La (2 at 3.70 and 4 at 3.88 Å)", "La2": "3 Cu (2 at 3.01 and 1 at 3.15 Å), 4 Ir at 3.08 Å and 6 La (2 at 3.70 and 4 at 3.88 Å)", "Ir": "2 Cu at 2.75 Å (109° apart) and 7 La (1 at 3.06 and 6 at 3.08 Å)", "Cu": "2 Ir at 2.75 Å and 7 La (2 at 3.01, 4 at 3.10 and 1 at 3.15 Å)"}, "lowest_mixture_of_other_formulas": [{"formula": "La5Ir3", "space_group": "P4/ncc", "share_of_atoms": 0.667, "formation_energy_eV_per_atom": -0.729, "structure_is_from": "the Materials Project"}, {"formula": "LaCu2", "space_group": "P6/mmm", "share_of_atoms": 0.167, "formation_energy_eV_per_atom": -0.195, "structure_is_from": "the Materials Project"}, {"formula": "LaCu5", "space_group": "P6/mmm", "share_of_atoms": 0.167, "formation_energy_eV_per_atom": -0.137, "structure_is_from": "the Materials Project"}], "energy_above_that_mixture_meV_per_atom": 39}, "structure": {"cell": {"a": 4.478, "b": 4.049, "c": 10.751}, "sites": [["La", "2a", 0, 0, 0], ["La", "2b", 0.5, 0, 0.2736], ["Ir", "2a", 0, 0, 0.7156], ["Cu", "2b", 0.5, 0, 0.5664]], "relaxed_in": "r²SCAN", "before_relaxation": {"source": "a calculated one from the Open Quantum Materials Database", "space_group": "Amm2", "cell": {"a": 4.487, "b": 4.019, "c": 10.786}, "sites": [["La", "2a", 0, 0, 0], ["La", "2b", 0.5, 0, 0.2769], ["Ir", "2a", 0, 0, 0.7141], ["Cu", "2b", 0.5, 0, 0.5675]]}}, "notes_on_the_results": {"notes": ["Another structure of this formula, one from OQMD in space group P2_1/m, lies 37 meV per atom below the crystal. That structure has a formation energy of −0.540 eV per atom and 24.5 Å³ per atom, and is listed with 8 atoms in its primitive cell. On its own mesh of k-points, that structure's gap is zero in r²SCAN.", "No lower state came from starting with parallel or opposed spins."]}, "run_times": {"relaxation_and_ground_state": ["The learned potential PET-MAD, first guess at the structure, which DFT may not use (4 atoms): 16 s on 4 vCPUs (Intel Xeon).", "Our DFT code, r²SCAN single point, 14 runs: from 9 s (4 atoms, 320 k-points, light settings) to 49 s (8 atoms, 160 k-points, spin-polarised, light settings) on 4 vCPUs (Intel Xeon), summing to 5.5 min.", "Our DFT code, r²SCAN single point, 2 runs (8 atoms, 192 k-points, spin-polarised, light settings): 11 to 22 s each on 16 vCPUs.", "Our DFT code, r²SCAN relaxation (4 atoms, 420 k-points, 6 steps): 24 s on 4 vCPUs (Intel Xeon).", "Our DFT code, r²SCAN relaxation (4 atoms, 2,112 k-points, 6 steps): 15 s on 16 vCPUs (AMD EPYC).", "Our DFT code, r²SCAN single point with band energies (4 atoms, 480 k-points, bands at 358 k-points): 27 s on 4 vCPUs (Intel Xeon).", "Our DFT code, r²SCAN single point with density of states (4 atoms, 1,755 k-points): 46 s on 4 vCPUs (Intel Xeon).", "Our DFT code, r²SCAN+SOC single point with density of states (4 atoms, 1,755 k-points): 31 s on 16 vCPUs (AMD EPYC).", "Together these used 50 vCPU-minutes."]}}